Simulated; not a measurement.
{"formula": "B6O", "space_group": "Cmcm", "property": "electronic permittivity and Born charges", "method": {"name": "HSE06 perturbation theory, with the ions held, on the structure from r²SCAN", "program": "dft", "known_error": "In our tests of HSE06 on 19 crystals without moments, the electronic permittivity was typically 2% from the measured one, and at worst 35% too low."}, "notes": ["The indices and the reflectance, at normal incidence, hold well below the gap and above the vibrations, and the polarisability is by Clausius and Mossotti's relation. A single permittivity is a mean over directions, and the single index and the reflectance follow from the mean electronic permittivity. The principal indices are listed lowest first, and the birefringence is their spread.", "Tensors have x along a and y in the plane of a and b, and a Born tensor is that of the atom at its site's listed position, with a row for each direction of the field. An element's sites are numbered in the structure's order.", "The structure's stability wasn't tested in HSE06.", "The remaining notes are on the crystal's structure and ground state.", "The gap in r²SCAN is typically 20 to 30% too narrow, by our tests."], "caution": "Some of these results are doubtful; see the notes after them.", "structure": {"cell": {"a": 5.372, "b": 8.749, "c": 8.704}, "sites": [["B", "8f", 0, 0.0494, 0.0834], ["B", "8f", 0, 0.2559, 0.0876], ["B", "8g", 0.1653, 0.3242, 0.25], ["B", "8g", 0.1658, 0.9875, 0.25], ["B", "16h", 0.2373, 0.3454, 0.6492], ["O", "8f", 0, 0.3403, 0.561]], "relaxed_in": "r²SCAN", "starting_structure": "a calculated one from the Open Quantum Materials Database"}, "values": {"electronic_permittivity": 5.4, "refractive_index": 2.32, "principal_refractive_indices": [2.281, 2.297, 2.39], "birefringence": 0.109, "reflectance_below_the_gap": 0.159, "electronic_polarisability_Å3_per_formula_unit": 7.26, "electronic_permittivity_tensor": [[5.2, 0, 0], [0, 5.71, 0], [0, 0, 5.28]], "born_charges_e": [{"site": "B1", "mean": -0.14, "tensor": [[-0.29, 0, 0], [0, -0.25, 0.07], [0, 0.2, 0.12]]}, {"site": "B2", "mean": 0.79, "tensor": [[0.07, 0, 0], [0, 0.6, -0.47], [0, -0.68, 1.7]]}, {"site": "B3", "mean": -0.18, "tensor": [[-0.07, 0.22, 0], [0.18, -0.13, 0], [0, 0, -0.35]]}, {"site": "B4", "mean": -0.05, "tensor": [[0.02, -0.35, 0], [-0.27, 0.03, 0], [0, 0, -0.19]]}, {"site": "B5", "mean": 0.74, "tensor": [[1.4, 0.09, 0.79], [0.32, 0.32, 0.11], [0.72, -0.05, 0.51]]}, {"site": "O", "mean": -1.91, "tensor": [[-2.53, 0, 0], [0, -0.89, -0.73], [0, -0.69, -2.31]]}]}, "ground_state": {"method": "r²SCAN", "program": "dft", "energy_above_hull_meV_per_atom": 0, "magnetic_order": "none"}, "notes_on_the_results": {"notes": ["Those differ slightly, which adds to the error of any difference between the runs, and can by itself fail a check.", "The field's k-mesh was a little too coarse. So HSE06's response is corrected by two thirds of the change that r²SCAN shows from that mesh to a converged one, since HSE06's electronic permittivity changed by about that share in our tests. Uncorrected, the mean electronic permittivity is 5.35."]}, "run_times": {"this_property": ["HSE06 single point (28 atoms, 24 k-points): 11 s on 16 vCPUs (Intel Xeon).", "HSE06 DFPT permittivity and Born charges with their ground state (28 atoms, 24 k-points): 9.6 min on 16 vCPUs (Intel Xeon).", "r²SCAN DFPT permittivity and Born charges with their ground state (28 atoms, 24 k-points): 38 s on 16 vCPUs (Intel Xeon).", "r²SCAN DFPT permittivity and Born charges with their ground state (28 atoms, 81 k-points, further k-points of its own for the field's response): 23 s on 16 vCPUs (AMD EPYC).", "Together these used 2.9 vCPU-hours."]}}